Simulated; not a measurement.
{"formula": "Sr2CrRuO6", "space_group": "C2/m", "property": "band gap and magnetic moments under pressure", "method": {"name": "r²SCAN+U (U = 1 eV on Cr), from cells of slightly less and more volume with the shape and atoms relaxed, at 0 K", "program": "dft", "known_error": "In our tests of r²SCAN on nine mostly stiff crystals without moments, the gap's dE/d ln V was on average 1.0 eV from the measured one and its dE/dP 7 meV per GPa, though a soft crystal's error per GPa can be many times that, and those tests say nothing of a magnet's slopes."}, "notes": ["The remaining notes are on the crystal's structure and ground state.", "r²SCAN+U can choose the wrong magnetic order, or give one to a crystal that really has none."], "caution": "Some of these results are doubtful; see the notes after them.", "values": {"gap_slope_with_pressure_meV_per_GPa": -13.5, "gap_slope_with_log_volume_eV": 2.43, "least_direct_gap_slope_with_log_volume_eV": 1.01, "log_moment_slope_with_log_volume": 0.5, "hydrostatic_bulk_modulus_GPa": 179}, "structure": {"cell": {"a": 9.524, "b": 5.493, "c": 5.521, "beta": 125.42}, "sites": [["Sr", "4i", 0.2501, 0, 0.7492], ["Cr", "2a", 0, 0, 0], ["Ru", "2d", 0, 0.5, 0.5], ["O", "4i", 0.2508, 0, 0.2142], ["O", "8j", 0.0188, 0.2507, 0.2698]], "relaxed_in": "r²SCAN+U (U = 1 eV on Cr)", "starting_structure": "a calculated one from the Alexandria database"}, "ground_state": {"method": "r²SCAN+U", "program": "dft", "energy_above_hull_meV_per_atom": 0, "band_gap_eV": 0.98, "magnetic_order": "ferrimagnetic"}, "notes_on_the_results": {"notes": ["With 2% less and more volume (steps of 0.02 in ln V), and the shape and atoms relaxed, in the same magnetic order, the pressure changes by +3.75 and −3.43 GPa, which is a bulk modulus of 179 GPa. Each 1% of volume changes a by 0.33%, b by 0.34% and c by 0.31%, and the angles too.", "The r²SCAN+U gap changes by −49 meV when squeezed and by +48 meV when stretched, so dE/d ln V is 2.43 eV and dE/dP is −13.5 meV per GPa.", "The least direct gap changes by −21 meV when squeezed and by +20 meV when stretched, so its dE/d ln V is 1.01 eV and its dE/dP is −5.6 meV per GPa.", "The integral of the spin density's size, which is 0.55 μB per atom, changes by −1.01% when squeezed and by +0.97% when stretched, so d ln m/d ln V is 0.50.", "Its elastic constants didn't settle whether the structure is mechanically stable, and these results are for it with its symmetry kept.", "The remaining notes are on the crystal's structure and ground state.", "The crystal has moments on Ru, which has no U, and in our tests on such compounds the gap in r²SCAN+U was typically a third of HSE06's.", "The ground state leaves out spin–orbit coupling, which is strong on Ru, and can change or remove the moments, and with them the order and any gap."]}, "run_times": {"this_property": ["r²SCAN+U relaxation in a fixed cell, 7 runs (10 atoms, 300 k-points, spin-polarised): from 13 s (1 step) to 24 s (4 steps) on 16 vCPUs (AMD EPYC), summing to 2.2 min.", "r²SCAN+U single point with band energies, 3 runs (10 atoms, 300 k-points, spin-polarised): from 11 s to 13 s (both of those: bands at 68 k-points) on 16 vCPUs (AMD EPYC), summing to 37 s.", "Together these used 45 vCPU-minutes."]}}